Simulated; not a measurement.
{"formula": "LaMgPt", "space_group": "P-62m", "property": "surface energy and work function", "of": {"face": "(1 0 -1 0)", "termination": "La, with Pt at 0.55 Å beneath it as cut"}, "method": {"name": "r²SCAN on a slab", "program": "dft", "known_error": "In our r²SCAN tests, work functions were 0.2 eV too low on average and up to 0.7 (37 faces of 16 crystals), and five elements' mean surface energies within 21% of measurement; compounds' are untested."}, "notes": ["The surface stress is rough: in our test on one face of a metal, it went from 0.8 to 1.9 N/m with the mesh and the thickness.", "The cut breaks 12.5 La–La (3.98 Å), 12.5 La–Mg (3.40 Å), 12.5 La–Pt (3.11 Å) and 6.3 Mg–Pt (3.01 Å) bonds per nm², for the two new faces together.", "The slab is bare and stoichiometric. A learned potential (PET-OMat) chose its cut and starting positions, from which r²SCAN relaxed it. A reconstruction may have been missed, and no other thickness was tried.", "The values leave out spin–orbit coupling."], "structure": {"cell": {"a": 7.653, "c": 4.175}, "sites": [["La", "3f", 0.4162, 0, 0], ["Mg", "3g", 0.7664, 0, 0.5], ["Pt", "1a", 0, 0, 0], ["Pt", "2d", "1/3", "2/3", 0.5]], "relaxed_in": "r²SCAN", "starting_structure": "a calculated one from the Open Quantum Materials Database", "slab": {"atoms": 18, "thickness_A": 13.3, "surface_cell": {"a": 4.17, "b": 7.65, "gamma": 90.0}}}, "values": {"surface_energy_J_per_m2": 1.04, "work_function_eV": 2.66, "tensile_surface_stress_averaged_over_directions_N_per_m": 0.5, "outer_atoms_move_out_from_slab_middle_A": {"La": -0.13}}, "ground_state": {"method": "r²SCAN", "program": "dft", "energy_above_hull_meV_per_atom": 0, "magnetic_order": "none"}, "run_times": {"this_property": ["The learned potential PET-OMat, first guess at the structure, which DFT may not use (9 atoms): 7 s on 4 vCPUs (AMD EPYC).", "The learned potential PET-OMat, screening and relaxations of candidate slabs, 3 runs (at most 112 atoms): from 24 s (1 face) to 2.4 min (10 faces) on 16 vCPUs (AMD EPYC), summing to 3.4 min.", "r²SCAN relaxation in a fixed cell, 4 runs (cell with vacuum): from 27 s (27 atoms, 25 k-points, 4 steps) to 10 min (54 atoms, 18 k-points, 10 steps) on 16 vCPUs (Intel Xeon), summing to 13 min.", "r²SCAN single point, 5 runs: from 42 s (27 atoms, 64 k-points, cell with vacuum) to 6.6 min (54 atoms, 39 k-points, cell with vacuum) on 16 vCPUs (Intel Xeon), summing to 12 min.", "r²SCAN single point, 3 runs (9 atoms): from 42 s (1,024 k-points) to 2.3 min (1,040 k-points) on 4 vCPUs (Intel Xeon), summing to 5.2 min.", "Together these used 7.7 vCPU-hours.", "These runs were for 4 cuts of its faces together."]}}